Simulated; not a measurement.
{"formula": "Ba3Ti2MoO9", "space_group": "C2/m", "property": "relaxed structure and formation energy", "method": {"name": "r²SCAN+U (U = 1.4 eV on Ti and 2.7 eV on Mo)", "program": "dft", "known_error": "On oxides and halides with a U in our tests, it missed measured formation enthalpies by 0.03 eV per atom and volumes by 1% on average. Its competing phases and elements may have used one too. Put on one zero, their energies agreed within 0.13 meV per atom in nine of ten, but about one magnetic run in fifty ended in another state."}, "notes": ["A learned potential took the relaxation's first steps, and DFT finished it. No distortion of lower symmetry was looked for, except any that an order of spins or orbitals brings, so the crystal may be unstable against one.", "The hull is built from a list of measured and predicted phases of these elements, in the same method. Most of those were relaxed by a learned potential and then loosely by DFT, which in a few left the potential's cell as it was.", "The energies of the metals with a U, and of O₂, F₂ and Cl₂, each have a shift that is fitted to measured formation enthalpies.", "A label such as Ba1 counts that element's sites, in the structure's order.", "The formation energy is relative to bcc Ba, Ti's fitted energy, Mo's fitted energy and O₂'s fitted energy.", "Our list of phases has no other structure of this formula, so none was compared.", "Its gap is called direct or indirect in the zone of the magnetic cell, which is twice as large as the crystal's primitive cell and folds its bands.", "The gap in r²SCAN+U may be too narrow, but a U on Mo or W can also open a gap in a crystal that is really a metal.", "r²SCAN+U can choose the wrong magnetic order, or give one to a crystal that really has none.", "With a U, an order of the d orbitals can distort a crystal far more than it really does."], "caution": "Some of these results are doubtful; see the notes after them.", "structure": {"cell": {"a": 9.897, "b": 5.672, "c": 6.98, "beta": 90.66}, "sites": [["Ba", "2a", 0, 0, 0], ["Ba", "4i", 0.3334, 0, 0.6683], ["Ti", "4i", 0.3314, 0, 0.1642], ["Mo", "2c", 0, 0, 0.5], ["O", "2b", 0, 0.5, 0], ["O", "4e", 0.25, 0.25, 0], ["O", "4i", 0.1735, 0, 0.3262], ["O", "8j", 0.0825, 0.2515, 0.6687]], "relaxed_in": "r²SCAN+U (U = 1.4 eV on Ti and 2.7 eV on Mo)", "before_relaxation": {"source": "a calculated one from the Alexandria database", "space_group": "P-3m1", "cell": {"a": 5.741, "c": 7.096}, "sites": [["Ba", "1a", 0, 0, 0], ["Ba", "2d", "1/3", "2/3", 0.3304], ["Ti", "2d", "1/3", "2/3", 0.8367], ["Mo", "1b", 0, 0, 0.5], ["O", "3e", 0.5, 0, 0], ["O", "6i", 0.1691, 0.8309, 0.6731]]}}, "values": {"formation_energy_eV_per_atom": -3.151, "energy_above_hull_meV_per_atom": 4, "band_gap_eV": 0.64, "gap_is_direct": true, "least_direct_gap_eV": 0.64, "density_g_per_cm3": 6.34, "volume_Å3_per_atom": 13.06, "magnetic_order": "antiferromagnetic", "kind_of_order_is_decided_in_this_method": true, "net_moment_μB_per_formula_unit": 0.0, "dimensions_of_bonding": 3, "is_polar": false, "nearest_neighbours_Å": {"Ti–O": 1.94, "Mo–O": 2.02, "Ba–O": 2.83}, "neighbours": {"Ba1 and Ba2": "12 O at 2.83 to 2.87 Å [BaO₁₂ cuboctahedron]", "Ti": "6 O at 1.94 to 2.03 Å [TiO₆ octahedron]", "Mo": "6 O (4 at 2.02 and 2 at 2.11 Å) [MoO₆ octahedron]", "O1 and O2": "2 Ti at 1.99 to 2.03 Å (180° apart) and 4 Ba at 2.83 to 2.85 Å", "O3 and O4": "1 Ti at 1.94 to 2.01 Å, 1 Mo at 2.02 to 2.11 Å (Ti–O–Mo 179°) and 4 Ba at 2.84 to 2.87 Å"}, "shortest_distances_of_other_pairs_Å": {"Ba–Ti": 3.46, "Ba–Mo": 3.49, "Ti–Ti": 3.98}, "lowest_mixture_of_other_formulas": [{"formula": "BaTiO3", "space_group": "R3m", "share_of_atoms": 0.5, "formation_energy_eV_per_atom": -3.412, "structure_is_from": "the Materials Project"}, {"formula": "Ba3TiMo2O9", "space_group": "C2", "share_of_atoms": 0.5, "formation_energy_eV_per_atom": -2.898, "structure_is_by_analogy": true}], "energy_above_that_mixture_meV_per_atom": 4}, "notes_on_the_results": {"notes": ["The crystal's relaxation began in space group P-3m1 with 15 atoms in the primitive cell, and didn't keep that symmetry.", "Through its 12 O, Ba1 shares faces with 6 Ba, 6 Ti and 2 Mo, and corners with 12 Ba. Through its 12 O, Ba2 shares faces with 6 Ba, 5 Ti and 3 Mo, and corners with 12 Ba. Through its 6 O, Ti shares faces with 8 Ba, and corners with 3 Ti (Ti–O–Ti 180°) and 3 Mo. Through its 6 O, Mo shares faces with 8 Ba, and corners with 6 Ti.", "Occupations of the d shells' natural orbitals, out of 1 for each spin, with U = 2.7 eV on Mo and 1.4 eV on Ti: Ti, 0.28 × 2, 0.20 × 2, 0.17 in both spins; Mo, majority 0.96 × 2, 0.37, 0.33, 0.31 and minority 0.33, 0.31, 0.24, 0.19 × 2.", "The electrons with a U may settle in several states, and this is the lowest that a search found in this cell. The orbitals with a U have less symmetry than the starting structure, and the atoms were free to follow."]}, "run_times": {"relaxation_and_ground_state": ["The learned potential PET-MAD, first guess at the structure, which DFT may not use (15 atoms): 12 s on 4 vCPUs (AMD EPYC).", "r²SCAN+U single point, 2 runs (15 atoms, spin-polarised): 25 s (4×4×4 k-mesh) and 39 s (48 k-points) on 4 vCPUs (AMD EPYC).", "r²SCAN+U search for the lowest filling of the orbitals, 4 runs (spin-polarised, light settings): from 39 s (30 atoms, 8 k-points) to 1.9 min (15 atoms, 18 k-points) on 4 vCPUs (AMD EPYC), summing to 5.9 min.", "r²SCAN+U single point, 17 runs: from 15 s (15 atoms, 4×4×4 k-mesh, spin-polarised) to 40 s (15 atoms, 48 k-points, spin-polarised) on 4 vCPUs (AMD EPYC), summing to 7.5 min.", "r²SCAN+U single point, 11 runs (spin-polarised): from 11 s (15 atoms, 144 k-points, light settings) to 86 s (30 atoms, 112 k-points) on 16 vCPUs (AMD EPYC), summing to 5.9 min.", "r²SCAN+U relaxation, 7 runs (spin-polarised): from 38 s (15 atoms, 100 k-points, 9 steps) to 2.8 min (30 atoms, 60 k-points, 14 steps) on 16 vCPUs (AMD EPYC), summing to 8.6 min.", "r²SCAN+U single point with band energies, 4 runs (30 atoms, 112 k-points, spin-polarised): from 36 s (bands at 15 k-points) to 1.8 min (bands at 207 k-points) on 16 vCPUs (AMD EPYC), summing to 3.8 min.", "Together these used 5.9 vCPU-hours."]}}